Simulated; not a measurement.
{"formula": "Ba5Mo2O10", "space_group": "Cc", "property": "magnetic ground state among collinear orders", "method": {"name": "r²SCAN+U (U = 2.7 eV on Mo)", "program": "dft", "known_error": "On oxides and halides with a U in our tests, it told rightly whether a magnet has a net moment or is an antiferromagnet in 158 of 184, missed measured ordered moments by 0.3 μB on average, and gave an order to 10 of 11 that really have none. Its competing phases and elements may have used one too. Put on one zero, their energies agreed within 0.13 meV per atom in nine of ten, but about one magnetic run in fifty ended in another state."}, "notes": ["The moments are spins alone, and a site's is that within a sphere whose radius is about 0.4 of its atom's shortest bond. That holds only a third to three quarters of a 4d or 5d ion's spin.", "A label such as Mo1 counts that element's sites, in the structure's order.", "The gap in r²SCAN+U may be too narrow, but a U on Mo or W can also open a gap in a crystal that is really a metal.", "A U can give moments to a compound with one d electron that really has none, as it does the metal SrVO₃, and VO₂, whose ions really pair."], "caution": "Some of these results are doubtful; see the notes after them.", "values": {"magnetic_order": "antiferromagnetic", "kind_of_order_is_decided_in_this_method": true, "net_moment_μB_per_formula_unit": 0.0, "site_moments_μB": {"Mo1": [0.46, -0.46], "Mo2": [0.45, -0.45], "O6": [0.04, -0.04]}, "list_of_orders": [{"order": "the ground state's order (spins opposed in all of the Mo1–Mo2 pairs at 2.81 Å, 2/3 of the Mo1–Mo1 pairs at 6.07 Å, all of the Mo1–Mo2 pairs at 6.60 Å, none at 6.63 Å, half at 7.06 Å and all at 7.08 Å)", "energy_meV_per_magnetic_atom": -1.2}, {"order": "spins opposed in all of the Mo1–Mo2 pairs at 2.81 Å, 2/3 of the Mo1–Mo1 pairs at 6.07 Å, all of the Mo1–Mo2 pairs at 6.60 Å, none at 6.63 Å, half at 7.06 Å and none at 7.08 Å", "energy_meV_per_magnetic_atom": -1.0}, {"order": "spins opposed in all of the Mo1–Mo2 pairs at 2.81 Å, 2/3 of the Mo1–Mo1 pairs at 6.07 Å, none of the Mo1–Mo2 pairs at 6.60 Å, half at 6.63 Å, 3/4 at 7.06 Å and half at 7.08 Å", "energy_meV_per_magnetic_atom": -0.8}, {"order": "spins opposed in all of the Mo1–Mo2 pairs at 2.81 Å, none of the Mo1–Mo1 pairs at 6.07 Å, all of the Mo1–Mo2 pairs at 6.60 Å, all at 6.63 Å, all at 7.06 Å and all at 7.08 Å", "energy_meV_per_magnetic_atom": 0}]}, "structure": {"cell": {"a": 6.073, "b": 10.513, "c": 17.877, "beta": 90.46}, "sites": [["Ba", "4a", 0, 0, 0], ["Ba", "4a", 0.0042, -0.0027, 0.2283], ["Ba", "4a", 0.0137, 0.3365, 0.1156], ["Ba", "4a", 0.0079, 0.3164, 0.8825], ["Ba", "4a", 0.0249, 0.3458, 0.3451], ["Mo", "4a", 0.0117, 0.333, 0.5349], ["Mo", "4a", 0.4984, 0.1658, 0.1919], ["O", "4a", 0.2181, 0.4185, 0.6145], ["O", "4a", 0.2468, 0.2428, 0.4948], ["O", "4a", 0.234, 0.2732, 0.7454], ["O", "4a", 0.2493, 0.231, 0.2424], ["O", "4a", 0.2805, 0.098, 0.1085], ["O", "4a", 0.3033, 0.2594, 0.9726], ["O", "4a", 0.431, 0.4283, 0.364], ["O", "4a", 0.4908, 0.3153, 0.1175], ["O", "4a", 0.461, 0.0068, 0.2458], ["O", "4a", 0.4877, 0.0174, 0.9799]], "relaxed_in": "r²SCAN+U (U = 2.7 eV on Mo)", "starting_structure": "a guess, made by putting other elements into another crystal's structure, and relaxing or resizing it with learned potentials"}, "ground_state": {"method": "r²SCAN+U", "program": "dft", "energy_above_hull_meV_per_atom": 30}, "notes_on_the_results": {"notes": ["By their coarse meshes of k-points, the list's energies can be several meV off.", "Spins are opposed in all of the Mo1–Mo2 pairs at 2.81 Å. The spins form alternating (011) layers, 1.6 Å apart.", "This is the lowest state found from 12 collinear starts. The list's distances and energies, per Mo, are from rougher runs with fewer k-points, on the structure relaxed from parallel spins. With the full k-points, and relaxed only where that promised a gain, this state lies 1.2 meV per Mo below the state that parallel spins led to. Relaxing this order promised next to no gain, so its structure is the one to which the parallel start relaxed. Some spins of a parallel start turned over by themselves, so there is no relaxed parallel state to compare with. The list leaves out further states, from +0.3 up.", "The electrons with a U may settle in several states, and this is the lowest that a search found in this cell.", "A U works against bonds between atoms of Mo or W, and favours moments in their place: in our tests with r²SCAN, it removed the pairs of MoO₂'s measured structure, and took the real La₂Mo₂O₇ from 9 to 67 meV per atom above the hull. Here such atoms have moments and lie near enough to bond, so those moments, the structure and any gap may be false, and the crystal may seem more stable than it is."]}}